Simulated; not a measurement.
{"formula": "AgTeAt", "space_group": "C2/m", "property": "effective masses", "method": {"name": "r²SCAN+rVV10 without spin–orbit coupling or phonons, as the bare bands' conductivity masses, averaged over each edge's carriers at 300 K", "program": "The DFT code and BoltzTraP2 26.3.1", "known_error": "In our tests on two lead chalcogenides, of whose gaps spin–orbit coupling takes much, masses without it were about four times the measured ones or more."}, "notes": ["A carrier's mass is the harmonic mean over directions.", "The distance to the next band is the least at one k-point, among the states within 0.1 eV of the edge.", "Coordinates of k are in the reciprocal axes of the conventional cell.", "The remaining notes are on the crystal's structure and ground state.", "Nearly all the compounds of At from which the hull is built are copies of like elements' compounds, so a missing competing phase is likelier than usual.", "Spin–orbit coupling, left out unless a result names it, is strong in At. In our r²SCAN tests it raised four astatides' formation energies by 0.2 eV per At atom, lowered KAtF₄'s by as much, and narrowed the astatides' gaps by up to 0.9 eV.", "r²SCAN+rVV10 puts Cu's and Ag's filled d levels too high, so such a compound's gap is typically 0.6 to 1.1 eV too narrow, and can close.", "With spin–orbit coupling a gap in r²SCAN+rVV10 is usually too narrow, so it needn't be nearer the real one than the gap without."], "caution": "Some of these results are doubtful; see the notes after them.", "structure": {"cell": {"a": 13.084, "b": 4.278, "c": 8.233, "beta": 120.88}, "sites": [["Ag", "4i", 0.1346, 0, 0.0744], ["Te", "4i", 0.1623, 0, 0.4219], ["At", "4i", 0.4095, 0, 0.1955]], "relaxed_in": "r²SCAN+rVV10", "starting_structure": "a guess, made by putting other elements into another crystal's structure, with its cell estimated from like compounds, by learned potentials and a fit to DFT's volumes"}, "values": {"electron_mass_mₑ": 0.16, "electron_masses_by_direction_mₑ": {"at 6° from c": 3.4, "across that direction": 0.11}, "electron_density_of_states_mass_mₑ": 0.52, "effective_density_of_conduction_states_at_300_K_per_cm3": 9.5e+18, "conduction_bottom_at": "near k = (0.57, 0, −0.06)", "distance_to_the_next_conduction_band_eV": 0.94, "hole_mass_mₑ": 0.98, "hole_masses_by_direction_mₑ": {"along b": 0.72, "at 19° from the normal to the bc plane": 0.81, "at 19° from c": 2.3}, "hole_density_of_states_mass_mₑ": 3.2, "effective_density_of_valence_states_at_300_K_per_cm3": 1.4e+20, "valence_top_at": "near k = (0.25, 0, −0.12)", "distance_to_the_next_valence_band_eV": 0.02}, "ground_state": {"method": "r²SCAN+rVV10", "program": "dft", "energy_above_hull_meV_per_atom": 25, "magnetic_order": "none"}, "notes_on_the_results": {"notes": ["Spin–orbit coupling, which is left out, takes much of HSE06's gap, so the real masses may be far from these, and even several times lighter.", "HSE06 puts the valence top near k = (0.57, 0, −0.06), so the holes' masses may differ from these.", "Spin–orbit coupling may invert these bands, which would make these masses false."]}, "run_times": {"this_property": ["r²SCAN+rVV10 single point with band energies, 2 runs (6 atoms, 120 k-points): 28 s (bands at 2 k-points) and 59 s (bands at 85 k-points) on 4 vCPUs (Intel Xeon).", "r²SCAN+rVV10 single point with band energies, 4 runs (6 atoms, 120 k-points): from 9 s (bands at 274 k-points) to 28 s (bands at 261 k-points) on 16 vCPUs, summing to 77 s.", "BoltzTraP2, band interpolation and Boltzmann transport (6 atoms, 4 bands, 584 irreducible k-points): 5 s on 4 vCPUs (AMD EPYC).", "Together these used 27 vCPU-minutes."]}}